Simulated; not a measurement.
{"formula": "Rb10O3Br4", "space_group": "I4/mmm", "property": "band gap", "method": {"name": "HSE06, without phonons or spin–orbit coupling, but for the values that name the coupling", "program": "dft", "known_error": "In our tests on 150 semiconductors to which it gave 1 to 4 eV, HSE06 missed the measured gap by 0.3 eV on average, and was up to about 1 eV too narrow in ionic ones."}, "values": {"band_gap_eV": 1.68, "gap_type": "direct", "valence_top_at": "Γ", "conduction_bottom_at": "Γ", "least_direct_gap_eV": 1.68, "band_gap_with_spin_orbit_eV": 1.68}, "structure": {"cell": {"a": 5.411, "c": 38.61}, "sites": [["Rb", "4c", 0, 0.5, 0], ["Rb", "4e", 0, 0, 0.0703], ["Rb", "4e", 0, 0, 0.2094], ["Rb", "8g", 0, 0.5, 0.1384], ["O", "2a", 0, 0, 0], ["O", "4e", 0, 0, 0.1416], ["Br", "4e", 0, 0, 0.2999], ["Br", "4e", 0, 0, 0.4315]], "relaxed_in": "r²SCAN+rVV10", "starting_structure": "a calculated one from the Alexandria database"}, "ground_state": {"method": "r²SCAN+rVV10", "program": "dft", "energy_above_hull_meV_per_atom": 19, "band_gap_eV": 0.8, "magnetic_order": "none"}, "notes_on_the_results": {"notes": ["Spin–orbit coupling doesn't change the gap in r²SCAN on this structure, and so is taken not to change HSE06's."]}, "run_times": {"this_property": ["HSE06 single point with band energies (17 atoms, 25 k-points, bands at 4 k-points): 40 s on 16 vCPUs (Intel Xeon).", "r²SCAN single point, 2 runs (17 atoms): 20 s (25 k-points) and 31 s (81 k-points) on 4 vCPUs (Intel Xeon).", "r²SCAN single point with band energies (17 atoms, 49 k-points, bands at 33 k-points): 18 s on 16 vCPUs (Intel Xeon).", "r²SCAN single point with band energies, 5 runs (17 atoms, 49 k-points): from 20 s (bands at 4 k-points) to 24 s (bands at 6 k-points) on 4 vCPUs (Intel Xeon), summing to 1.8 min.", "r²SCAN+SOC single point with band energies (17 atoms, 25 k-points, with a search for the band edges over many further k-points): 31 s on 16 vCPUs (Intel Xeon).", "Together these used 34 vCPU-minutes.", "Of these, the runs added for a study of the band edges with spin–orbit coupling (methods run: r²SCAN, r²SCAN+SOC) used 24 vCPU-minutes.", "A calculation may also rest on runs that weren't added for it."]}}